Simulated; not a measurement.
{"formula": "Au3SnP7", "space_group": "P2_1/m", "property": "Mössbauer parameters", "of": {"nucleus": "197Au"}, "method": {"name": "r²SCAN", "program": "dft", "known_error": "Those of linear gold(I) were 11 to 38% too small, and those of square-planar gold(III) up to 1.9 mm/s off, most of all where the measured one is near zero."}, "notes": ["Spin–orbit coupling is left out, which can move the gradients at and beside Au and Sn. In our tests it moved some heavy elements' by next to nothing, and Bi's in Bi₂Se₃ by over half.", "The remaining notes are on the crystal's structure and ground state.", "The ground state's two gaps alone don't show whether spin–orbit coupling has inverted the bands."], "caution": "The crystal's structure or ground state is in some doubt; see the notes after the results.", "values": {"sites": {"Au1": {"isomer_shift_mm_per_s": null, "quadrupole_splitting_mm_per_s": 0.71, "Vzz_1e21_V_per_m2": 6.67, "asymmetry": 0.2, "Vzz_axis": "towards a neighbouring Sn"}, "Au2": {"isomer_shift_mm_per_s": null, "quadrupole_splitting_mm_per_s": 1.94, "Vzz_1e21_V_per_m2": 17.2, "asymmetry": 0.63, "Vzz_axis": "at 76° to its shortest bond (to P)"}}}, "structure": {"cell": {"a": 6.331, "b": 11.06, "c": 6.449, "beta": 108.72}, "sites": [["Au", "2e", 0.0715, 0.25, 0.3157], ["Au", "4f", 0.3146, 0.6, 0.6881], ["Sn", "2e", 0.69, 0.25, 0.9585], ["P", "2e", 0.2635, 0.25, 0.7146], ["P", "4f", 0.1653, 0.0788, 0.8337], ["P", "4f", 0.2004, 0.5882, 0.2908], ["P", "4f", 0.2812, 0.0917, 0.195]], "relaxed_in": "r²SCAN", "starting_structure": "a calculated one from the Materials Project"}, "ground_state": {"method": "r²SCAN", "program": "dft", "energy_above_hull_meV_per_atom": 0, "magnetic_order": "none"}, "notes_on_the_results": {"notes": ["The parameters are for atoms at rest. Velocities are for the γ ray of 77.3 keV. The splitting has the sign of eQVzz, for the ground level's tabulated quadrupole moment Q of +547 mb (Stone, IAEA, INDC(NDS)-0833, 2021). A site's number counts its element's sites in the structure's order.", "At Au1 the isomer shift comes out as +0.92 mm/s.", "At Au2 the isomer shift comes out as +0.81 mm/s.", "By Löwdin's projections in the DFT code, Au1's d orbitals hold 9.62 electrons, and dxy + dx²−y² − (dxz + dyz)/2 − dz² is +0.01, with z along the axis of Vzz; Au2's d orbitals hold 9.64 electrons, and dxy + dx²−y² − (dxz + dyz)/2 − dz² is −0.03, with z along the axis of Vzz. These counts move charge from anions to cations, so they compare only between sites with like neighbours, and to about 0.03 electron. A positive imbalance makes Vzz more positive, but uneven p orbitals, which aren't counted, often outweigh it.", "The isomer shift is against a source in Pt, from the density at the nucleus by a straight line that is fitted to the measured shifts of 12 sites. It misses those by nearly a fifth of their range, so the shift isn't given as a value.", "The remaining notes are on the crystal's structure and ground state.", "In r²SCAN, a gap as narrow as this crystal's is often half the real one, or less."]}, "run_times": {"this_property": ["r²SCAN single point with electric field gradients (22 atoms, 108 k-points): 48 s on 4 vCPUs (Intel Xeon).", "r²SCAN single point (22 atoms, 108 k-points): 21 s on 16 vCPUs (AMD EPYC).", "Together these used 8.8 vCPU-minutes."]}}